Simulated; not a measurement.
{"material": "amorphous SiO₂/largely crystalline HfO₂ with an oxide layer of 75% Gd and 25% Lu", "family": "dipole layers between amorphous silica and largely crystalline hafnia", "design": {"dopant": "Gd", "codopant": "Lu", "share": 25}, "added_cations_1e14_per_cm2": {"Gd": 5.44, "Lu": 1.81}, "method": "Learned potentials made this structure. NEP89 quenched the two films, and PET-MAD relaxed them, and then, with every mass set to 25 u, melted the middle of the stack at 5000 K, held it at 3200 K for 4.5 ps, cooled it to 1400 K in 9 ps and then to 100 K, and relaxed it. r²SCAN in VASP at 420 eV (PAW, Γ point, dipole correction) then relaxed it for up to 12 steps, towards 0.12 eV/Å. Atoms tagged 0 stayed where the potentials put them, and those tagged 2 moved as one body. A threshold shift is the vacuum step of a blank, which is the same stack with a layer of HfO₂, less this stack's. The learned potential is poor for open 4f shells, so it melted Y in place of Gd, and only the DFT relaxation tells the two apart. There Gd is trivalent, with its 4f electrons held in the core, so their levels are left out of the gap. Our DFT code has no PAW file of Eu, Gd or Yb with 4f in the core, so VASP calculated these cells. The undoped ones are our DFT code's.", "check_against_measurements": "This method missed its check: for six elements, differences between mean shifts were 0.32 V off, where 0.25 was allowed and predicting no change gives 0.44. That supports a large change's direction, and not its size. The other quantities are unchecked. Measured with Gd alone, in other stacks: about −0.35 V from a cap of unknown dose, though +0.11 V without the gate's silicon overlayer (Caraveo-Frescas et al., Applied Physics Letters, 2012). No measured shift was compared for Lu.", "limits": "There is no silicon channel, gate metal or fixed charge, and the layer was put at the interface by hand. The potentials have no explicit long-range electrostatics. PET-MAD's energies favour large dipoles more than r²SCAN's do, so it probably exaggerates differences between layers. The slab's free faces can set its gap. The melt's height is fixed by an assumed volume for each oxide, which the added thickness mostly repeats.", "note": "This is one small glass. Its step scatters from glass to glass by 0.6 to 1.2 V, depending on the layer, so only the mean of many is a prediction. A state's shares are of its weight inside VASP's PAW spheres, and another division would give other shares.", "zero_of_the_shifts": "The blank only adds HfO₂ to HfO₂, which should shift nothing, yet its vacuum step lies 0.26 ± 0.05 V from that of the stack with no layer, for an unknown cause. So the zero of these shifts is unsure by about that much, and those from the blank were mostly more negative than the measured ones.", "threshold_shift_of_all_cells_V": {"mean": -0.464, "standard_error": 0.085, "cells": 128, "mean_from_the_stack_with_no_layer": -0.2}, "r2SCAN": {"vacuum_step_hafnia_less_silica_eV": -1.89, "slab_gap_eV": 4.205, "highest_filled_state_shares": {"O": 0.92, "Si": 0.01, "Hf": 0.0, "Gd": 0.06, "Lu": 0.02}, "lowest_empty_state_shares": {"O": 0.16, "Si": 0.0, "Hf": 0.78, "Gd": 0.06, "Lu": 0.0}, "threshold_shift_V": 0.298, "largest_force_left_eV_per_angstrom": 0.386, "dopants": {"Gd": {"effective_coordination_number": 5.47, "oxygen_bond_angstrom": 2.312, "share_of_its_oxygens_on_Si": 0.7, "share_of_its_oxygens_on_Hf": 0.48}, "Lu": {"effective_coordination_number": 4.84, "oxygen_bond_angstrom": 2.219, "share_of_its_oxygens_on_Si": 1.0, "share_of_its_oxygens_on_Hf": 0.0}}, "Si_O_Si_bridges": 37, "oxygens_on_one_Si": 22, "O_O_bonds": 0}, "structure_from_the_learned_potentials": {"cell_angstrom": [10.5, 10.5, 29.0], "elements": "O O O Si O Si O Si O O O Si Si O Si O Si O O Si O O O Si Si O O O Si Si O Si O Si O Si O Si O Si O O Si O Si O O O O Si O O O O O O O O O O Si O Si O Si O O O O O Si O O O O O Hf O Hf Hf Hf Hf O O O O Hf O O Hf O O Hf O O Hf O O Hf O O O Hf O O O O Hf O Hf Hf O O O Hf O Hf O Hf O Hf O O Hf O O O O O O O O O O Hf Hf O Hf O Hf O O Hf O O Gd O O O Gd O O Lu Lu Gd O O O O Gd O Gd Gd O", "tags": "00010110010111000001011011011100011010101001101101001010110000110101000111112111221121212222221222112111212122122211121211122221211211212212211211111111111111111111", "positions_angstrom": [[5.747, 2.725, 7.607], [1.735, 3.892, 5.638], [0.318, 4.396, 7.785], [6.361, 2.918, 9.104], [6.294, 5.914, 7.467], [2.129, 3.918, 11.711], [2.29, 9.67, 16.341], [0.259, 4.372, 6.157], [9.318, 0.576, 5.377], [1.09, 6.426, 9.22], [5.131, 6.697, 5.371], [9.607, 8.041, 13.276], [0.613, 4.887, 9.317], [8.343, 1.01, 12.383], [8.843, 1.992, 6.037], [10.344, 5.91, 5.754], [7.461, 5.685, 8.569], [9.013, 8.357, 6.016], [1.593, 8.544, 7.741], [5.561, 8.575, 11.55], [6.5, 4.325, 5.416], [5.248, 8.679, 9.984], [0.022, 6.737, 13.528], [5.953, 2.95, 6.018], [1.287, 8.019, 9.253], [6.218, 2.304, 15.411], [3.918, 0.04, 8.603], [9.812, 4.584, 10.192], [5.922, 2.892, 16.917], [4.007, 8.899, 8.973], [9.634, 3.344, 5.547], [9.035, 6.769, 6.218], [1.346, 0.962, 8.409], [1.646, 0.548, 15.668], [5.297, 4.252, 12.868], [6.416, 5.857, 5.838], [0.074, 8.733, 9.964], [2.049, 9.017, 6.258], [7.234, 1.819, 9.843], [10.226, 0.905, 8.44], [2.579, 5.27, 12.479], [4.352, 7.884, 7.71], [3.193, 3.701, 6.366], [1.824, 4.105, 10.113], [7.606, 6.394, 11.532], [0.735, 9.336, 5.401], [2.758, 8.398, 9.887], [6.137, 7.071, 11.978], [9.304, 1.963, 7.606], [4.916, 3.098, 11.776], [8.743, 6.346, 7.791], [9.842, 10.011, 7.713], [9.16, 3.109, 13.786], [4.4, 3.028, 5.453], [8.647, 7.603, 11.933], [3.531, 5.275, 6.847], [5.294, 3.491, 10.219], [0.814, 3.303, 12.514], [7.236, 1.981, 5.702], [2.794, 10.474, 6.365], [9.833, 9.723, 6.113], [7.792, 6.409, 5.263], [6.774, 0.572, 12.583], [6.754, 9.715, 11.615], [3.943, 6.858, 6.474], [9.817, 1.083, 10.019], [7.516, 4.09, 8.886], [7.876, 4.955, 12.168], [2.828, 7.73, 5.66], [3.059, 2.506, 7.488], [2.815, 0.906, 7.718], [5.758, 1.765, 12.203], [6.089, 0.352, 19.313], [3.909, 7.668, 18.077], [3.426, 5.163, 17.538], [8.65, 8.433, 14.523], [0.428, 5.585, 23.307], [5.513, 9.767, 16.452], [4.886, 6.261, 16.62], [0.325, 1.851, 19.521], [2.18, 8.25, 22.202], [7.427, 5.586, 23.307], [1.719, 5.306, 19.516], [0.41, 7.825, 18.056], [7.429, 6.838, 21.723], [0.869, 10.452, 18.712], [9.178, 8.249, 22.205], [5.708, 2.783, 20.146], [7.426, 4.114, 21.919], [5.675, 2.998, 22.209], [0.427, 9.365, 21.919], [9.176, 4.438, 23.734], [7.429, 0.334, 23.313], [7.426, 1.588, 21.731], [9.048, 0.583, 19.398], [0.428, 0.333, 23.313], [5.682, 9.687, 23.734], [2.178, 4.436, 23.736], [10.427, 4.747, 14.046], [2.318, 2.372, 19.924], [7.43, 9.367, 21.915], [6.455, 7.186, 17.69], [7.024, 6.457, 19.634], [4.385, 8.636, 12.649], [5.673, 1.63, 23.685], [10.178, 9.483, 12.71], [2.176, 6.878, 23.674], [0.134, 6.502, 19.626], [5.678, 6.881, 23.676], [3.926, 5.586, 23.305], [2.017, 3.656, 17.079], [3.924, 4.113, 21.916], [9.176, 9.685, 23.737], [9.179, 1.628, 23.685], [2.204, 8.988, 18.258], [9.189, 8.147, 20.087], [5.494, 9.189, 18.394], [2.175, 1.626, 23.687], [9.56, 9.371, 18.593], [5.675, 4.44, 23.731], [4.183, 1.596, 19.516], [5.922, 8.13, 20.082], [6.291, 10.463, 13.998], [2.176, 2.996, 22.212], [0.427, 6.838, 21.721], [3.928, 6.838, 21.721], [2.18, 9.684, 23.732], [8.866, 5.757, 19.111], [9.18, 6.879, 23.679], [2.246, 0.429, 14.152], [3.715, 10.184, 18.893], [0.427, 1.586, 21.729], [2.176, 7.884, 20.048], [8.87, 5.29, 15.216], [9.176, 2.998, 22.21], [3.491, 6.209, 19.561], [3.925, 1.587, 21.729], [5.68, 8.25, 22.202], [5.366, 5.463, 19.638], [3.93, 0.333, 23.312], [3.932, 9.366, 21.918], [9.168, 2.935, 20.148], [7.476, 1.856, 19.618], [0.428, 4.113, 21.919], [2.295, 1.826, 16.423], [4.08, 9.531, 14.697], [7.243, 2.207, 17.642], [4.56, 2.451, 17.711], [1.228, 4.403, 15.471], [8.007, 7.067, 15.997], [8.153, 9.249, 17.252], [0.021, 0.669, 15.504], [9.062, 9.713, 10.893], [8.737, 2.979, 10.908], [7.331, 0.332, 15.86], [7.374, 6.497, 9.938], [6.196, 6.244, 14.918], [3.868, 7.302, 15.191], [6.019, 4.488, 16.71], [0.004, 1.228, 13.404], [3.33, 2.803, 11.806], [7.137, 4.165, 14.336], [4.323, 6.288, 13.257], [0.435, 3.114, 18.057]]}, "structure_after_r2SCAN": {"cell_angstrom": [10.5, 10.5, 29.0], "elements": "O O O Si O Si O Si O O O Si Si O Si O Si O O Si O O O Si Si O O O Si Si O Si O Si O Si O Si O Si O O Si O Si O O O O Si O O O O O O O O O O Si O Si O Si O O O O O Si O O O O O Hf O Hf Hf Hf Hf O O O O Hf O O Hf O O Hf O O Hf O O Hf O O O Hf O O O O Hf O Hf Hf O O O Hf O Hf O Hf O Hf O O Hf O O O O O O O O O O Hf Hf O Hf O Hf O O Hf O O Gd O O O Gd O O Lu Lu Gd O O O O Gd O Gd Gd O", "tags": "00010110010111000001011011011100011010101001101101001010110000110101000111112111221121212222221222112111212122122211121211122221211211212212211211111111111111111111", "positions_angstrom": [[5.747, 2.725, 7.607], [1.735, 3.892, 5.638], [0.318, 4.396, 7.785], [6.363, 2.919, 9.099], [6.294, 5.914, 7.467], [2.125, 3.864, 11.647], [2.213, 9.635, 16.222], [0.259, 4.372, 6.157], [9.318, 0.576, 5.377], [1.104, 6.418, 9.23], [5.131, 6.697, 5.371], [9.625, 8.056, 13.244], [0.619, 4.88, 9.306], [8.33, 0.97, 12.37], [8.843, 1.992, 6.037], [10.344, 5.91, 5.754], [7.461, 5.685, 8.569], [9.013, 8.357, 6.016], [1.593, 8.544, 7.741], [5.563, 8.598, 11.485], [6.5, 4.325, 5.416], [5.249, 8.622, 9.923], [-0.001, 6.73, 13.521], [5.953, 2.95, 6.018], [1.282, 8.012, 9.248], [6.228, 2.179, 15.232], [3.918, 0.04, 8.603], [9.824, 4.574, 10.191], [5.905, 2.768, 16.725], [3.993, 8.9, 8.954], [9.634, 3.344, 5.547], [9.035, 6.769, 6.218], [1.346, 0.962, 8.409], [1.575, 0.56, 15.642], [5.258, 4.263, 12.794], [6.416, 5.857, 5.838], [0.045, 8.715, 9.932], [2.049, 9.017, 6.258], [7.242, 1.838, 9.862], [10.226, 0.905, 8.44], [2.532, 5.207, 12.446], [4.352, 7.884, 7.71], [3.193, 3.701, 6.366], [1.837, 4.074, 10.056], [7.61, 6.425, 11.509], [0.735, 9.336, 5.401], [2.744, 8.413, 9.884], [6.172, 7.13, 11.98], [9.304, 1.963, 7.606], [4.895, 3.094, 11.724], [8.743, 6.346, 7.791], [9.842, 10.011, 7.713], [9.17, 3.097, 13.629], [4.4, 3.028, 5.453], [8.663, 7.622, 11.907], [3.531, 5.275, 6.847], [5.269, 3.5, 10.177], [0.803, 3.278, 12.434], [7.236, 1.981, 5.702], [2.794, 10.474, 6.365], [9.833, 9.723, 6.113], [7.792, 6.409, 5.263], [6.758, 0.559, 12.49], [6.75, 9.747, 11.467], [3.943, 6.858, 6.474], [9.825, 1.081, 10.023], [7.516, 4.09, 8.886], [7.877, 4.975, 12.117], [2.828, 7.73, 5.66], [3.059, 2.506, 7.488], [2.815, 0.906, 7.718], [5.763, 1.783, 12.168], [6.024, 0.267, 19.148], [3.868, 7.586, 17.913], [3.442, 5.086, 17.377], [8.67, 8.48, 14.492], [0.372, 5.464, 23.098], [5.51, 9.732, 16.324], [4.895, 6.194, 16.455], [0.256, 1.756, 19.331], [2.123, 8.129, 21.993], [7.37, 5.465, 23.098], [1.631, 5.19, 19.118], [0.351, 7.754, 17.857], [7.372, 6.718, 21.514], [0.839, 10.345, 18.591], [9.121, 8.128, 21.996], [5.652, 2.682, 19.954], [7.369, 3.994, 21.71], [5.618, 2.878, 22.0], [0.37, 9.244, 21.71], [9.119, 4.317, 23.525], [7.372, 0.213, 23.104], [7.369, 1.467, 21.522], [9.001, 0.5, 19.21], [0.371, 0.212, 23.104], [5.625, 9.566, 23.525], [2.121, 4.315, 23.527], [10.439, 4.72, 13.982], [2.264, 2.322, 19.696], [7.374, 9.246, 21.706], [6.411, 7.112, 17.539], [6.974, 6.373, 19.444], [4.328, 8.667, 12.516], [5.616, 1.51, 23.476], [10.217, 9.469, 12.652], [2.119, 6.758, 23.465], [0.084, 6.419, 19.397], [5.621, 6.76, 23.467], [3.87, 5.465, 23.096], [1.888, 3.659, 17.097], [3.867, 3.992, 21.707], [9.119, 9.564, 23.528], [9.122, 1.508, 23.476], [2.16, 8.899, 18.088], [9.153, 8.042, 19.91], [5.449, 9.115, 18.222], [2.118, 1.505, 23.478], [9.531, 9.287, 18.45], [5.618, 4.319, 23.522], [4.134, 1.499, 19.305], [5.877, 8.035, 19.9], [6.248, 10.354, 13.853], [2.119, 2.875, 22.002], [0.37, 6.717, 21.512], [3.871, 6.718, 21.512], [2.123, 9.563, 23.523], [8.811, 5.722, 18.855], [9.123, 6.758, 23.47], [2.218, 0.554, 14.133], [3.663, 10.08, 18.735], [0.37, 1.465, 21.52], [2.094, 7.722, 19.845], [8.897, 5.192, 15.139], [9.119, 2.877, 22.001], [3.442, 6.099, 19.32], [3.868, 1.466, 21.52], [5.624, 8.129, 21.993], [5.32, 5.388, 19.437], [3.873, 0.212, 23.103], [3.875, 9.245, 21.709], [9.092, 2.833, 19.972], [7.419, 1.756, 19.426], [0.371, 3.992, 21.71], [2.171, 1.801, 16.497], [4.052, 9.571, 14.576], [7.234, 2.126, 17.473], [4.56, 2.304, 17.522], [1.216, 4.366, 15.419], [8.061, 6.989, 15.932], [8.096, 9.15, 17.17], [-0.052, 0.646, 15.42], [9.07, 9.719, 10.862], [8.748, 2.995, 10.917], [7.43, 0.207, 15.66], [7.36, 6.512, 9.923], [6.241, 6.2, 14.822], [3.905, 7.285, 15.088], [5.96, 4.37, 16.503], [0.075, 1.23, 13.278], [3.319, 2.74, 11.754], [7.122, 4.094, 14.235], [4.278, 6.309, 13.139], [0.23, 3.031, 17.899]]}, "run_times": ["melt and quench of 2 cells with the learned potential PET-MAD, 64 runs (164 atoms): 1,991 to 5,593 s each on 4 vCPUs (AMD EPYC, Intel Xeon).", "r²SCAN relaxation in VASP, 128 runs (164 atoms): 2,190 to 6,919 s each on 16 vCPUs (AMD EPYC, Intel Xeon).", "a step, with no result as it stopped with an error, 8 runs: 3,705 to 4,633 s each on 16 vCPUs (AMD EPYC, Intel Xeon)."]}